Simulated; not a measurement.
{"material": "In₀.₂₅Al₀.₄₃₇₅Ga₀.₃₁₂₅N/In₀.₁₂₅Al₀.₃₁₂₅Ga₀.₅₆₂₅N on GaN(10−10)", "family": "junctions of wurtzite nitrides and oxides", "design": {"substrate": "GaN", "face": "10-10", "first": "In0.25Al0.4375Ga0.3125N", "second": "In0.125Al0.3125Ga0.5625N"}, "junction": "In₀.₂₅Al₀.₄₃₇₅Ga₀.₃₁₂₅N/In₀.₁₂₅Al₀.₃₁₂₅Ga₀.₅₆₂₅N on GaN(10−10)", "substrate": "GaN", "face": "10-10", "method": "VASP 6.6.1, with our DFT code for larger cells. Each layer is strained to the substrate's lattice and relaxed in r²SCAN+rVV10. Its band edges are HSE06's, plus the shift that spin–orbit coupling gives the valence edge in r²SCAN. A superlattice of the two, relaxed in r²SCAN, lines them up. An alloy's conduction edge is the centre of its lowest unfolded valley. For the first layer, our DFT code then relaxed the small cell and several random ones of 256 atoms in r²SCAN+rVV10, under the same strain, and calculated their levels in HSE06. The random cells' mean edges take the place of the small cell's. They are lined up with that cell by the mean potential at their atoms. The two programs' energies are matched at the small cell's highest filled and lowest empty levels, and our DFT code's unfolded weights are scaled to match VASP's in the small cell. The superlattice, the spin–orbit shift and the structures that are shown are the small cell's.", "check_against_measurements": {"summary": "Against ten measured wurtzite junctions, all with GaN or ZnO as one side, changes in the barrier for holes were worse than predicting none. That comes from ScAlN on GaN, which missed a second-hand value (Jin et al., 2020, as quoted by Lonergan et al., 2026) by 0.79 eV. Our DFT code gives the same barrier within 0.01, and the cause is unchecked. Scandium was left out of these rules after that was seen. The other nine missed by 0.07 on average, where their measured barriers average only 0.11 and none is over 0.25, so they miss the bar too. Of four barriers for electrons, two came out at about half the measured value, and one at over twice it. Larger barriers are unchecked, and the gaps weren't scored.", "properties": {"barrier for electrons": {"bar": "missed, with only four measured junctions against the six needed, which were 0.18 eV off on barriers that average 0.33", "least_change_taken_as_resolved": "0.35 eV"}, "barrier for holes": {"bar": "missed, with an error in a change of 0.25 eV, or 0.09 without one junction with scandium, where predicting no change has 0.17 and the bar is half of that", "least_change_taken_as_resolved": "0.35 eV"}}, "failed": {"barrier for holes, counting one junction with scandium, which was then left out of the family": "an error in a change of 0.25 eV, against a bar of 0.09 and 0.17 for predicting no change"}}, "limits": "The atoms are at rest and the interfaces abrupt. Each layer is taken as coherent and uniform, whether or not it could be grown so. This method's gaps are mostly too small, by up to about 0.3 eV in cubic III–V compounds, 0.5 in cubic II–VI ones and 0.9 in ZnO, so it can close a narrow gap that is really open. In the first layer, the small cell lines indium up in a chain, which tends to lift and split its top valence levels. That is why the edges are from larger cells. The splitting and the structures that are shown, the superlattice's too, have the chain, and aren't the random alloy's. The random cells' standard errors are only from the scatter between them, and their edges aren't known to have converged with their size. In the first layer, the highest level of some random cells is a tail state with little of Γ's weight, and their band itself lies lower. The alloy of the second layer has only its small cell. An alloy's small cell can split its top valence bands without any strain, which lifts its valence edge. The small cell also mixes the valleys, so the conduction edge can lie 0.3 eV or more above the cell's lowest level, and is then uncertain by about 0.1. The check against measurements was made without the larger cells, so it doesn't test that step.", "definition": "A barrier is the step in energy that a carrier meets in passing from the first layer into the second, as the mean of the superlattice's two interfaces. For electrons it is the second layer's conduction edge less the first's, and for holes the first layer's valence edge less the second's.", "barriers_eV": {"HSE06": {"electrons": 0.214, "holes": -0.077}, "HSE06 with spin–orbit coupling": {"electrons": 0.214, "holes": -0.077}}, "alignment_as_calculated": "of type II, with electrons in the first layer and holes in the second, whose edges lie 3.02 eV apart, though its smaller barrier is near enough to zero for the method's error to change the type", "first_layer": {"material": "In0.25Al0.4375Ga0.3125N", "cell": "one special quasirandom structure of 32 atoms, and 12 random cells of 256 for its edges", "unstrained_a_by_Vegards_law_A": 3.237, "mean_strain_in_plane_percent": -1.24, "strain_along_growth_axis_percent": 0.96, "mean_tensile_stress_in_plane_GPa": -5.1, "mean_bond_lengths_A": {"Al–N": 1.905, "Ga–N": 1.953, "In–N": 2.097}, "band_gap_eV": {"HSE06": 3.1, "HSE06 with spin–orbit coupling": 3.1}, "standard_errors_of_the_random_cells_mean_eV": {"valence_edge": 0.023, "conduction_edge": 0.006, "gap": 0.028}, "small_cells_HSE06_valleys_above_its_own_conduction_edge_eV": {"Γ": [0.0], "U": [2.14, 2.16, 2.1], "M": [2.9, 3.12, 2.84], "K": [2.87]}, "small_cells_r2SCAN_splitting_of_top_two_valence_bands_by_strain_and_its_low_symmetry_eV": 0.238, "small_cells_own_highest_level_above_the_valence_edge_eV": 0.203, "structure_before_relaxing": {"cell_A": [[10.362, 0.0, 0.0], [0.0, 6.364, 0.0], [0.0, -3.182, 5.649]], "symbols": ["In", "N", "Ga", "N", "Ga", "N", "Al", "N", "Al", "N", "Al", "N", "Al", "N", "Al", "N", "Ga", "N", "Al", "N", "In", "N", "Al", "N", "Ga", "N", "In", "N", "In", "N", "Ga", "N"], "positions_A": [[1.295, 0.0, 1.883], [3.238, 0.0, 1.883], [3.886, 1.591, 0.941], [0.648, 1.591, 0.941], [1.295, -1.591, 4.707], [3.238, -1.591, 4.707], [3.886, 0.0, 3.766], [0.648, 0.0, 3.766], [1.295, 3.182, 1.883], [3.238, 3.182, 1.883], [3.886, 4.773, 0.941], [0.648, 4.773, 0.941], [1.295, 1.591, 4.707], [3.238, 1.591, 4.707], [3.886, 3.182, 3.766], [0.648, 3.182, 3.766], [6.476, 0.0, 1.883], [8.419, 0.0, 1.883], [9.067, 1.591, 0.941], [5.829, 1.591, 0.941], [6.476, -1.591, 4.707], [8.419, -1.591, 4.707], [9.067, 0.0, 3.766], [5.829, 0.0, 3.766], [6.476, 3.182, 1.883], [8.419, 3.182, 1.883], [9.067, 4.773, 0.941], [5.829, 4.773, 0.941], [6.476, 1.591, 4.707], [8.419, 1.591, 4.707], [9.067, 3.182, 3.766], [5.829, 3.182, 3.766]]}, "structure_after_relaxing": {"cell_A": [[10.362, 0.0, 0.0], [0.0, 6.364, 0.0], [0.0, -3.182, 5.66]], "symbols": ["In", "N", "Ga", "N", "Ga", "N", "Al", "N", "Al", "N", "Al", "N", "Al", "N", "Al", "N", "Ga", "N", "Al", "N", "In", "N", "Al", "N", "Ga", "N", "In", "N", "In", "N", "Ga", "N"], "positions_A": [[1.306, 0.031, 1.905], [3.401, -0.037, 1.91], [3.873, 1.597, 0.943], [0.577, 1.736, 0.914], [1.273, -1.569, 4.743], [3.244, -1.588, 4.699], [3.838, -0.008, 3.764], [0.622, 0.048, 3.894], [1.33, 3.179, 1.865], [3.212, 3.198, 1.899], [3.848, 4.752, 0.95], [0.826, 4.653, 0.845], [1.345, 1.581, 4.714], [3.259, 1.58, 4.722], [3.768, 3.18, 3.746], [0.768, 3.149, 3.723], [6.423, 0.004, 1.92], [8.43, 0.12, 1.99], [9.054, 1.608, 0.97], [5.801, 1.588, 1.023], [6.493, -1.611, 4.707], [8.627, -1.567, 4.749], [9.11, 0.011, 3.778], [5.679, -0.019, 3.662], [6.41, 3.169, 1.919], [8.366, 3.059, 1.957], [9.074, 4.758, 0.942], [5.756, 4.764, 1.039], [6.416, 1.604, 4.705], [8.524, 1.573, 4.585], [9.159, 3.173, 3.743], [5.618, 3.195, 3.64]]}}, "second_layer": {"material": "In0.125Al0.3125Ga0.5625N", "cell": "one special quasirandom structure of 32 atoms", "unstrained_a_by_Vegards_law_A": 3.202, "mean_strain_in_plane_percent": -0.32, "strain_along_growth_axis_percent": 0.31, "mean_tensile_stress_in_plane_GPa": -1.4, "mean_bond_lengths_A": {"Al–N": 1.908, "Ga–N": 1.95, "In–N": 2.093}, "band_gap_eV": {"HSE06": 3.237, "HSE06 with spin–orbit coupling": 3.237}, "HSE06_valleys_above_conduction_edge_eV": {"Γ": [0.0], "U": [1.98, 2.06, 2.03], "K": [2.8], "M": [2.86, 3.0, 2.84]}, "r2SCAN_splitting_of_top_two_valence_bands_by_strain_and_the_cells_low_symmetry_eV": 0.144, "structure_before_relaxing": {"cell_A": [[10.362, 0.0, 0.0], [0.0, 6.364, 0.0], [0.0, -3.182, 5.557]], "symbols": ["In", "N", "Al", "N", "Al", "N", "Al", "N", "Ga", "N", "Al", "N", "Ga", "N", "Ga", "N", "Ga", "N", "Ga", "N", "Ga", "N", "Ga", "N", "Ga", "N", "In", "N", "Ga", "N", "Al", "N"], "positions_A": [[1.295, 0.0, 1.852], [3.238, 0.0, 1.852], [3.886, 1.591, 0.926], [0.648, 1.591, 0.926], [1.295, -1.591, 4.631], [3.238, -1.591, 4.631], [3.886, 0.0, 3.705], [0.648, 0.0, 3.705], [1.295, 3.182, 1.852], [3.238, 3.182, 1.852], [3.886, 4.773, 0.926], [0.648, 4.773, 0.926], [1.295, 1.591, 4.631], [3.238, 1.591, 4.631], [3.886, 3.182, 3.705], [0.648, 3.182, 3.705], [6.476, 0.0, 1.852], [8.419, 0.0, 1.852], [9.067, 1.591, 0.926], [5.829, 1.591, 0.926], [6.476, -1.591, 4.631], [8.419, -1.591, 4.631], [9.067, 0.0, 3.705], [5.829, 0.0, 3.705], [6.476, 3.182, 1.852], [8.419, 3.182, 1.852], [9.067, 4.773, 0.926], [5.829, 4.773, 0.926], [6.476, 1.591, 4.631], [8.419, 1.591, 4.631], [9.067, 3.182, 3.705], [5.829, 3.182, 3.705]]}, "structure_after_relaxing": {"cell_A": [[10.362, 0.0, 0.0], [0.0, 6.364, 0.0], [0.0, -3.182, 5.563]], "symbols": ["In", "N", "Al", "N", "Al", "N", "Al", "N", "Ga", "N", "Al", "N", "Ga", "N", "Ga", "N", "Ga", "N", "Ga", "N", "Ga", "N", "Ga", "N", "Ga", "N", "In", "N", "Ga", "N", "Al", "N"], "positions_A": [[1.36, 0.034, 1.881], [3.484, -0.001, 1.86], [3.908, 1.596, 0.905], [0.613, 1.687, 0.832], [1.275, -1.583, 4.644], [3.204, -1.555, 4.662], [3.908, -0.016, 3.724], [0.613, -0.029, 3.837], [1.334, 3.166, 1.857], [3.302, 3.168, 1.818], [3.916, 4.756, 0.916], [0.775, 4.688, 0.871], [1.336, 1.586, 4.623], [3.304, 1.55, 4.648], [3.863, 3.192, 3.711], [0.638, 3.215, 3.722], [6.404, 0.014, 1.865], [8.354, 0.101, 1.919], [9.025, 1.608, 0.926], [5.791, 1.6, 0.899], [6.469, -1.598, 4.635], [8.426, -1.635, 4.617], [9.024, 0.008, 3.722], [5.79, -0.016, 3.724], [6.433, 3.163, 1.868], [8.37, 3.091, 1.967], [9.037, 4.765, 0.916], [5.819, 4.76, 0.914], [6.431, 1.592, 4.613], [8.368, 1.637, 4.504], [9.057, 3.176, 3.703], [5.799, 3.193, 3.709]]}}, "superlattice_before_relaxing": {"cell_A": [[10.362, 0.0, 0.0], [0.0, 6.364, 0.0], [0.0, 0.0, 22.447]], "symbols": ["In", "N", "Ga", "N", "Ga", "N", "Al", "N", "Al", "N", "Al", "N", "Al", "N", "Al", "N", "Ga", "N", "Al", "N", "In", "N", "Al", "N", "Ga", "N", "In", "N", "In", "N", "Ga", "N", "In", "N", "Ga", "N", "Ga", "N", "Al", "N", "Al", "N", "Al", "N", "Al", "N", "Al", "N", "Ga", "N", "Al", "N", "In", "N", "Al", "N", "Ga", "N", "In", "N", "In", "N", "Ga", "N", "In", "N", "Al", "N", "Al", "N", "Al", "N", "Ga", "N", "Al", "N", "Ga", "N", "Ga", "N", "Ga", "N", "Ga", "N", "Ga", "N", "Ga", "N", "Ga", "N", "In", "N", "Ga", "N", "Al", "N", "In", "N", "Al", "N", "Al", "N", "Al", "N", "Ga", "N", "Al", "N", "Ga", "N", "Ga", "N", "Ga", "N", "Ga", "N", "Ga", "N", "Ga", "N", "Ga", "N", "In", "N", "Ga", "N", "Al", "N"], "positions_A": [[1.306, 0.031, 1.905], [3.401, 6.327, 1.91], [3.873, 1.597, 0.943], [0.577, 1.736, 0.914], [1.273, 4.795, 4.743], [3.244, 4.776, 4.699], [3.838, 6.356, 3.764], [0.622, 0.048, 3.894], [1.33, 3.179, 1.865], [3.212, 3.198, 1.899], [3.848, 4.752, 0.95], [0.826, 4.653, 0.845], [1.345, 1.581, 4.714], [3.259, 1.58, 4.722], [3.768, 3.18, 3.746], [0.768, 3.149, 3.723], [6.423, 0.004, 1.92], [8.43, 0.12, 1.99], [9.054, 1.608, 0.97], [5.801, 1.588, 1.023], [6.493, 4.753, 4.707], [8.627, 4.797, 4.749], [9.11, 0.011, 3.778], [5.679, 6.345, 3.662], [6.41, 3.169, 1.919], [8.366, 3.059, 1.957], [9.074, 4.758, 0.942], [5.756, 4.764, 1.039], [6.416, 1.604, 4.705], [8.524, 1.573, 4.585], [9.159, 3.173, 3.743], [5.618, 3.195, 3.64], [1.306, 3.213, 7.565], [3.401, 3.145, 7.571], [3.873, 4.779, 6.603], [0.577, 4.918, 6.575], [1.273, 1.613, 10.403], [3.244, 1.594, 10.36], [3.838, 3.174, 9.424], [0.622, 3.23, 9.554], [1.33, 6.361, 7.526], [3.212, 0.016, 7.559], [3.848, 1.57, 6.611], [0.826, 1.471, 6.506], [1.345, 4.763, 10.374], [3.259, 4.762, 10.382], [3.768, 6.362, 9.407], [0.768, 6.331, 9.384], [6.423, 3.186, 7.581], [8.43, 3.302, 7.65], [9.054, 4.79, 6.631], [5.801, 4.77, 6.683], [6.493, 1.571, 10.367], [8.627, 1.615, 10.409], [9.11, 3.193, 9.438], [5.679, 3.163, 9.322], [6.41, 6.351, 7.579], [8.366, 6.241, 7.617], [9.074, 1.576, 6.602], [5.756, 1.582, 6.7], [6.416, 4.786, 10.366], [8.524, 4.755, 10.246], [9.159, 6.355, 9.403], [5.618, 0.013, 9.3], [1.36, 0.034, 13.201], [3.484, 6.363, 13.18], [3.908, 1.596, 12.226], [0.613, 1.687, 12.153], [1.275, 4.781, 15.965], [3.204, 4.809, 15.983], [3.908, 6.348, 15.045], [0.613, 6.335, 15.157], [1.334, 3.166, 13.178], [3.302, 3.168, 13.138], [3.916, 4.756, 12.237], [0.775, 4.688, 12.192], [1.336, 1.586, 15.944], [3.304, 1.55, 15.969], [3.863, 3.192, 15.032], [0.638, 3.215, 15.043], [6.404, 0.014, 13.186], [8.354, 0.101, 13.24], [9.025, 1.608, 12.247], [5.791, 1.6, 12.22], [6.469, 4.766, 15.955], [8.426, 4.729, 15.938], [9.024, 0.008, 15.043], [5.79, 6.348, 15.045], [6.433, 3.163, 13.189], [8.37, 3.091, 13.287], [9.037, 4.765, 12.236], [5.819, 4.76, 12.235], [6.431, 1.592, 15.934], [8.368, 1.637, 15.825], [9.057, 3.176, 15.024], [5.799, 3.193, 15.029], [1.36, 3.216, 18.765], [3.484, 3.181, 18.744], [3.908, 4.778, 17.789], [0.613, 4.869, 17.716], [1.275, 1.599, 21.528], [3.204, 1.627, 21.546], [3.908, 3.166, 20.608], [0.613, 3.153, 20.721], [1.334, 6.348, 18.741], [3.302, 6.35, 18.702], [3.916, 1.574, 17.8], [0.775, 1.506, 17.755], [1.336, 4.768, 21.507], [3.304, 4.732, 21.532], [3.863, 0.01, 20.595], [0.638, 0.033, 20.606], [6.404, 3.196, 18.749], [8.354, 3.283, 18.803], [9.025, 4.79, 17.81], [5.791, 4.782, 17.783], [6.469, 1.584, 21.519], [8.426, 1.547, 21.501], [9.024, 3.19, 20.606], [5.79, 3.166, 20.608], [6.433, 6.345, 18.752], [8.37, 6.273, 18.851], [9.037, 1.583, 17.8], [5.819, 1.578, 17.798], [6.431, 4.774, 21.497], [8.368, 4.819, 21.388], [9.057, 6.358, 20.587], [5.799, 0.011, 20.593]]}, "superlattice_after_relaxing": {"cell_A": [[10.362, 0.0, 0.0], [0.0, 6.364, 0.0], [0.0, 0.0, 22.447]], "symbols": ["In", "N", "Ga", "N", "Ga", "N", "Al", "N", "Al", "N", "Al", "N", "Al", "N", "Al", "N", "Ga", "N", "Al", "N", "In", "N", "Al", "N", "Ga", "N", "In", "N", "In", "N", "Ga", "N", "In", "N", "Ga", "N", "Ga", "N", "Al", "N", "Al", "N", "Al", "N", "Al", "N", "Al", "N", "Ga", "N", "Al", "N", "In", "N", "Al", "N", "Ga", "N", "In", "N", "In", "N", "Ga", "N", "In", "N", "Al", "N", "Al", "N", "Al", "N", "Ga", "N", "Al", "N", "Ga", "N", "Ga", "N", "Ga", "N", "Ga", "N", "Ga", "N", "Ga", "N", "Ga", "N", "In", "N", "Ga", "N", "Al", "N", "In", "N", "Al", "N", "Al", "N", "Al", "N", "Ga", "N", "Al", "N", "Ga", "N", "Ga", "N", "Ga", "N", "Ga", "N", "Ga", "N", "Ga", "N", "Ga", "N", "In", "N", "Ga", "N", "Al", "N"], "positions_A": [[1.309, 0.039, 1.904], [3.414, 6.324, 1.89], [3.882, 1.599, 0.926], [0.56, 1.728, 0.888], [1.288, 4.79, 4.724], [3.263, 4.774, 4.683], [3.852, 6.354, 3.742], [0.634, 0.049, 3.891], [1.32, 3.157, 1.875], [3.215, 3.196, 1.889], [3.887, 4.745, 0.949], [0.763, 4.645, 0.939], [1.362, 1.575, 4.707], [3.279, 1.577, 4.707], [3.78, 3.177, 3.727], [0.777, 3.136, 3.728], [6.426, 0.009, 1.832], [8.419, 0.125, 2.007], [9.018, 1.599, 0.979], [5.822, 1.588, 0.877], [6.499, 4.753, 4.654], [8.634, 4.796, 4.73], [9.118, 0.012, 3.772], [5.69, 6.345, 3.589], [6.412, 3.164, 1.831], [8.357, 3.053, 1.96], [9.019, 4.765, 0.952], [5.804, 4.763, 0.891], [6.425, 1.604, 4.652], [8.532, 1.573, 4.577], [9.164, 3.17, 3.733], [5.627, 3.194, 3.566], [1.329, 3.212, 7.536], [3.424, 3.14, 7.559], [3.895, 4.776, 6.589], [0.597, 4.917, 6.554], [1.315, 1.605, 10.359], [3.296, 1.591, 10.39], [3.865, 3.17, 9.413], [0.647, 3.225, 9.525], [1.354, 6.359, 7.5], [3.238, 0.018, 7.545], [3.875, 1.569, 6.593], [0.844, 1.469, 6.493], [1.369, 4.766, 10.327], [3.283, 4.765, 10.358], [3.798, 6.367, 9.392], [0.789, 6.331, 9.347], [6.448, 3.188, 7.558], [8.452, 3.307, 7.615], [9.071, 4.791, 6.6], [5.823, 4.771, 6.647], [6.485, 1.576, 10.389], [8.614, 1.622, 10.315], [9.128, 3.201, 9.393], [5.705, 3.168, 9.309], [6.431, 6.352, 7.556], [8.384, 6.238, 7.585], [9.09, 1.576, 6.584], [5.781, 1.583, 6.665], [6.435, 4.787, 10.374], [8.539, 4.752, 10.21], [9.172, 6.351, 9.365], [5.647, 0.013, 9.289], [1.347, 0.023, 13.204], [3.459, 6.364, 13.2], [3.893, 1.593, 12.251], [0.626, 1.693, 12.174], [1.262, 4.786, 15.982], [3.188, 4.81, 15.999], [3.893, 6.348, 15.063], [0.601, 6.334, 15.162], [1.336, 3.188, 13.17], [3.287, 3.17, 13.147], [3.872, 4.763, 12.24], [0.835, 4.697, 12.1], [1.322, 1.591, 15.953], [3.288, 1.551, 15.984], [3.848, 3.193, 15.047], [0.629, 3.227, 15.041], [6.399, 0.01, 13.273], [8.363, 0.096, 13.219], [9.056, 1.619, 12.24], [5.76, 1.604, 12.378], [6.457, 4.768, 16.006], [8.416, 4.731, 15.957], [9.014, 0.007, 15.049], [5.777, 6.348, 15.111], [6.43, 3.173, 13.278], [8.379, 3.102, 13.285], [9.091, 4.761, 12.223], [5.764, 4.761, 12.386], [6.419, 1.593, 15.979], [8.359, 1.638, 15.832], [9.051, 3.181, 15.033], [5.786, 3.195, 15.1], [1.34, 3.217, 18.793], [3.463, 3.183, 18.756], [3.889, 4.779, 17.807], [0.598, 4.87, 17.736], [1.232, 1.605, 21.57], [3.155, 1.629, 21.516], [3.887, 3.168, 20.619], [0.59, 3.158, 20.748], [1.314, 6.352, 18.768], [3.281, 6.349, 18.716], [3.896, 1.575, 17.819], [0.76, 1.509, 17.769], [1.312, 4.764, 21.557], [3.282, 4.726, 21.557], [3.837, 0.004, 20.613], [0.617, 0.031, 20.643], [6.387, 3.194, 18.771], [8.341, 3.278, 18.835], [9.012, 4.79, 17.84], [5.774, 4.782, 17.821], [6.471, 1.58, 21.513], [8.438, 1.539, 21.591], [9.007, 3.182, 20.647], [5.773, 3.16, 20.62], [6.418, 6.347, 18.775], [8.358, 6.278, 18.881], [9.022, 1.583, 17.816], [5.801, 1.577, 17.83], [6.413, 4.773, 21.495], [8.353, 4.82, 21.42], [9.042, 6.361, 20.624], [5.778, 0.011, 20.603]]}, "run_times": ["r²SCAN+rVV10 relaxation of the 32-atom cell in our DFT code (32 atoms): 12 s on 16 vCPUs (AMD EPYC).", "HSE06 levels of the 32-atom cell in our DFT code (32 atoms): 45 s on 16 vCPUs (Intel Xeon).", "r²SCAN+rVV10 relaxation of a random cell of 256 atoms in our DFT code, 12 runs (256 atoms): 130 to 458 s each on 32 vCPUs (AMD EPYC, Intel Xeon).", "HSE06 levels of a random cell of 256 atoms in our DFT code, 6 runs (256 atoms): 105 to 247 s each on 32 vCPUs (AMD EPYC, Intel Xeon).", "HSE06 levels of a random cell of 256 atoms in our DFT code, 6 runs (256 atoms): 16 to 23 s each on one H100."]}